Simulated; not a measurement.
{"formula": "Sc3Mg3Pd2Au", "space_group": "P-62m", "property": "relaxed structure and formation energy", "method": {"name": "r²SCAN", "program": "our DFT code", "known_error": "On alloys and other crystals with few anions or none in our tests, it missed measured formation enthalpies by 0.05 eV per atom and volumes by 1.5% on average. Its competing phases and elements may have used any of our builds. Put on one zero, their energies agreed within 0.13 meV per atom in nine of ten, but about one magnetic run in fifty ended in another state."}, "notes": ["A learned potential took the relaxation's first steps, and DFT finished it. No distortion of lower symmetry was looked for, except any that an order of spins or orbitals brings, so the crystal may be unstable against one.", "The values with spin–orbit coupling rest on a further run, with no atom moved. All the others leave it out. In our tests on six compounds, our DFT code and VASP differed by 0.01 eV per atom on average in the coupling's effect on the formation energy.", "The hull is built from a list of measured and predicted phases of these elements, in the same method. Most of those were relaxed by a learned potential and then loosely by DFT, which in a few left the potential's cell as it was.", "In our tests the cohesive energies of 22 transition metals missed by 0.4 eV per atom on average, and a compound carries its elements' errors in proportion.", "The states at the Fermi level are averaged over about 0.1 eV.", "The formation energy is relative to hcp Sc (ferromagnetic in r²SCAN, unlike the real metal; the moments lower that metal by about 40 meV per Sc atom), hcp Mg, fcc Pd (ferromagnetic in r²SCAN, unlike the real metal; the moments lower that metal by about 10 meV per Pd atom) and fcc Au.", "Our list of phases has no other structure of this formula, so none was compared."], "values": {"formation_energy_eV_per_atom": -0.607, "energy_above_hull_meV_per_atom": 29, "cohesive_energy_eV_per_atom": 3.81, "band_gap_eV": 0.0, "states_at_fermi_level_per_eV_per_atom": 0.83, "unenhanced_sommerfeld_coefficient_mJ_per_K2_per_mol_of_atoms": 1.95, "density_g_per_cm3": 5.84, "volume_Å3_per_atom": 19.52, "magnetic_order": "none", "formation_energy_with_spin_orbit_eV_per_atom": -0.617, "band_gap_with_spin_orbit_eV": 0.0, "states_at_fermi_level_with_spin_orbit_per_eV_per_atom": 0.81, "dimensions_of_bonding": 3, "is_polar": false, "nearest_neighbours_Å": {"Mg–Au": 2.7, "Mg–Pd": 2.7, "Sc–Pd": 2.93}, "neighbours": {"Sc": "4 Pd at 2.93 Å, 1 Au at 2.95 Å and 6 Mg (2 at 3.09 and 4 at 3.25 Å)", "Mg": "2 Au at 2.70 Å, 2 Pd at 2.70 Å, 6 Sc (2 at 3.09 and 4 at 3.25 Å) and 2 Mg at 3.18 Å", "Pd": "3 Mg at 2.70 Å and 6 Sc at 2.93 Å", "Au": "6 Mg at 2.70 Å and 3 Sc at 2.95 Å"}, "shortest_distances_of_other_pairs_Å": {"Sc–Sc": 3.74, "Pd–Pd": 3.96, "Au–Au": 3.96}, "lowest_mixture_of_other_formulas": [{"formula": "Sc2MgPd2", "space_group": "P4/mbm", "share_of_atoms": 0.476, "formation_energy_eV_per_atom": -0.738, "structure_is_from": "OQMD"}, {"formula": "ScMgAu", "space_group": "Pnma", "share_of_atoms": 0.333, "formation_energy_eV_per_atom": -0.667, "structure_is_from": "OQMD"}, {"formula": "ScMg4Pd", "space_group": "Cmmm", "share_of_atoms": 0.191, "formation_energy_eV_per_atom": -0.326, "structure_is_by_analogy": true}], "energy_above_that_mixture_meV_per_atom": 29}, "structure": {"cell": {"a": 7.161, "c": 3.956}, "sites": [["Sc", "3f", 0.4116, 0, 0], ["Mg", "3g", 0.7436, 0, 0.5], ["Pd", "2d", "1/3", "2/3", 0.5], ["Au", "1a", 0, 0, 0]], "relaxed_in": "r²SCAN", "before_relaxation": {"source": "a calculated one from the Open Quantum Materials Database", "space_group": "P-62m", "cell": {"a": 7.245, "c": 3.894}, "sites": [["Sc", "3f", 0.4113, 0, 0], ["Mg", "3g", 0.7414, 0, 0.5], ["Pd", "2d", "1/3", "2/3", 0.5], ["Au", "1a", 0, 0, 0]]}}, "notes_on_the_results": {"notes": ["No lower state came from starting with parallel or opposed spins."]}, "run_times": {"relaxation_and_ground_state": ["The learned potential PET-MAD, first guess at the structure, which DFT may not use (9 atoms): 11 s on 4 vCPUs (AMD EPYC).", "Our DFT code, r²SCAN single point, 11 runs: from 12 s (9 atoms, 250 k-points, light settings) to 43 s (18 atoms, 5×5×5 k-mesh, spin-polarised, light settings) on 4 vCPUs (AMD EPYC), summing to 4.3 min.", "Our DFT code, r²SCAN single point, 6 runs (spin-polarised, light settings): from 13 s (9 atoms, 250 k-points) to 29 s (18 atoms, 180 k-points) on 16 vCPUs (AMD EPYC), summing to 2.3 min.", "Our DFT code, r²SCAN relaxation (9 atoms, 250 k-points, 5 steps): 25 s on 4 vCPUs (AMD EPYC).", "Our DFT code, r²SCAN relaxation (9 atoms, 637 k-points, 6 steps): 16 s on 16 vCPUs (AMD EPYC).", "Our DFT code, r²SCAN single point with band energies (9 atoms, 360 k-points, bands at 128 k-points): 11 s on 16 vCPUs (AMD EPYC).", "Our DFT code, r²SCAN single point with density of states (9 atoms, 128 k-points, 1,024-point k-mesh for the density of states): 18 s on 4 vCPUs (AMD EPYC).", "Our DFT code, r²SCAN+SOC single point with density of states (9 atoms, 128 k-points, 1,024-point k-mesh for the density of states): 23 s on 16 vCPUs (AMD EPYC).", "Together these used 71 vCPU-minutes."]}}